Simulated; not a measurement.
{"formula": "Y2O3", "space_group": "Ia-3", "property": "sound speeds, the Debye temperature, and rough estimates of the thermal conductivity", "method": {"name": "Christoffel's equation for sound, starting from the crystal as relaxed in LDA", "program": "dft", "run_in": "LDA", "by_quantity": ["Debye temperature, longitudinal speed of sound, transverse speed of sound: LDA, from the elastic constants"], "in_general": "The elastic constants, from strained cells in the ground state's own method, give the speeds and the Debye temperature. Cahill's model gives the conductivity of a glass, and Slack's formula a rough one for the crystal, with no scattering calculated and the anharmonicity guessed from Poisson's ratio. In our test on 51 measured crystals, with r²SCAN's elastic constants, Slack's was typically off by a factor of 2.6, either way. The ground state's own program gives the stresses. Our own scripts fit the elastic constants to them, and apply the published formulas."}, "values": {"longitudinal_sound_speed_of_a_polycrystal_in_km/s": 6.89, "shear_sound_speed_of_a_polycrystal_in_km/s": 3.58, "Debye_mean_of_the_sound_speeds_in_km/s": 3.99, "highest_sound_speed_in_any_direction_in_km/s": 7.06, "lowest_sound_speed_in_any_direction_in_km/s": 3.24, "acoustic_impedance_of_a_polycrystal_in_MRayl": 36.2, "Debye_temperature_from_the_elastic_constants_in_K": 490, "least_lattice_thermal_conductivity_at_300_K_by_Cahill's_model_in_W/(m_K)": 1.1, "lattice_thermal_conductivity_at_300_K_by_Slack's_formula_in_W/(m_K)": 3.2}, "structure": {"cell": {"a": 10.455}, "sites": [["Y", "8a", 0, 0, 0], ["Y", "24d", 0.2825, 0, 0.25], ["O", "48e", 0.0987, 0.1406, 0.6297]], "relaxed_in": "LDA", "starting_structure": "a measured one from the Crystallography Open Database"}, "notes_on_the_results": {"notes": ["Sound, from the elastic constants by the DFT code's LDA: in a polycrystal 6.89 km/s lengthwise and 3.58 in shear, from a bulk modulus of 160 GPa, a shear modulus of 67.1 GPa and a density of 5.25 g/cm³. Its acoustic impedance is 36.2 MRayl.", "The three waves' speeds in km/s are 6.66, 3.82 and 3.82 along a. Over all directions they range from 3.24 to 7.06.", "Debye temperature: 490 K, from a mean speed of 3.99 km/s, which is over the single crystal's directions and weights the slowest waves most.", "Cahill's model gives 1.10 W/(m K) at 300 K for the conductivity that its lattice would have as a glass, which is roughly the least that it could have.", "Slack's formula gives 3.2 W/(m K) at 300 K, for 40 atoms in the primitive cell and a Grüneisen parameter of 1.87, which is only guessed from Poisson's ratio, 0.32. No scattering of phonons was calculated."]}, "run_times": {"this_calculation": ["LDA relaxation in a fixed cell for the elastic constants, 3 runs (40 atoms, 32 k-points): from 19 s (3 steps) to 44 s (4 steps) on 16 vCPUs, summing to 91 s."]}}